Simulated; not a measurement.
{"formula": "CaIr4Ga6", "space_group": "I-42m", "property": "orbital make-up of the electronic states", "method": {"name": "r²SCAN, with Löwdin's projections of the states", "program": "our DFT code", "known_error": "In our tests on 61 crystals, our DFT code and VASP agreed within 0.05 eV on a centre and 1 point on a share nine times in ten, but another choice of orbitals often changes a share by 10 to 60% of itself, and typically moves a centre by 0.1 eV, or by 0.3 for an early metal's d and 0.7 for a metal's p."}, "notes": ["Our DFT code projects the states on free atoms' orbitals, made orthogonal by Löwdin's method, and our own script averages over energy, so counts and shares are approximate.", "A shell's centre is the mean energy of the middle 80% of its filled states, over all its element's atoms, and its marks are the means around their 10% and 90% points. Its count includes its share of the bonds, so a formally empty shell has one too.", "Energies are from the Fermi level, and states are counted down to −12 eV, or −17 for Ga 4s and Ga 4p. A shell may have gaps between its marks, so its centre is a mean and needn't be a level. Weight in a distant band can pull a mark far out, and the centre too.", "Densities of states are of both spins, and are converged to about 5%, except beside narrow peaks and in dips. Those at the Fermi level are averaged over about 0.1 eV, so beside a steep edge they take in its tail.", "The rest of the states lies in shells that aren't named, such as most elements' outer s, or in no orbital, as between the atoms. Most metals' empty p shells aren't projected on, so their neighbours' counts and shares take in part of that weight.", "The empty d shell of Ca is projected on for the shares, and not for the counts.", "The d shell of Ca is wide enough to take in part of the neighbours' states, so its weight at the Fermi level can be too high.", "These states are calculated without spin–orbit coupling, which would split Ir 5d."], "values": {"filled_shells": {"Ir 5d": {"electrons_per_atom": 8.1, "centre_eV": -2.55, "lower_mark_eV": -5.1, "upper_mark_eV": -0.9}, "Ga 4s": {"electrons_per_atom": 1.2, "centre_eV": -6.15, "lower_mark_eV": -8.8, "upper_mark_eV": -1.7}, "Ga 4p": {"electrons_per_atom": 2.0, "centre_eV": -3.31, "lower_mark_eV": -7.5, "upper_mark_eV": -0.6}}, "states_at_the_fermi_level_per_eV_per_atom": 0.53, "mean_states_per_eV_per_atom_in_ranges_from_the_fermi_level": {"−1.5 to 0 eV": 0.82, "−0.3 to 0 eV": 0.58, "0 to 0.3 eV": 0.56, "0 to 1.5 eV": 0.29}, "shares_at_the_fermi_level_percent": {"Ga 4p": 52, "Ir 5d": 32, "Ga 4s": 6, "Ca 3d": 4, "the rest": 6}, "states_at_the_fermi_level_per_eV_per_atom_of_its_element": {"Ca 3d": 0.26, "Ir 5d": 0.47, "Ga 4s": 0.057, "Ga 4p": 0.51}}, "structure": {"cell": {"a": 6.541, "c": 9.274}, "sites": [["Ca", "2a", 0, 0, 0], ["Ir", "8i", 0.1765, 0.1765, 0.4165], ["Ga", "4c", 0, 0.5, 0], ["Ga", "8i", 0.178, 0.178, 0.7034]], "relaxed_in": "r²SCAN", "starting_structure": "a calculated one from the Alexandria database"}, "ground_state": {"method": "r²SCAN", "program": "our DFT code", "energy_above_hull_meV_per_atom": 100, "magnetic_order": "none"}, "notes_on_the_results": {"notes": ["Within 1.5 eV of the Fermi level the density of states, per eV and atom and averaged over about 0.1 eV, is highest (1.58) at −1.30 eV. It stays above half of that from −2.63 to −0.83 eV, which reaches beyond those 1.5 eV. Within 1.5 eV of the Fermi level it is lowest (0.047) at +0.90 eV."]}, "run_times": {"this_property": ["Our DFT code, r²SCAN single point with density of states, 2 runs (11 atoms, 8×8×8 k-mesh, 14×14×14 k-mesh for the density of states): 33 to 34 s each on 16 vCPUs (AMD EPYC).", "Of these, the runs added for the analysis of the shells (methods run: r²SCAN) used 9.1 vCPU-minutes.", "Of these, the runs added for the analysis of the Fermi level (methods run: r²SCAN) used 8.8 vCPU-minutes.", "A calculation may also rest on runs that weren't added for it."]}}